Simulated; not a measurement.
{"formula": "ZrPt5Si", "space_group": "P4/mmm", "property": "barrier to an atom's migration", "of": {"atom": "Pt", "mechanism": "interstitial", "path": "the easiest that leads in all three directions"}, "method": {"name": "r²SCAN in a supercell, on paths from nudged elastic bands in the learned potential PET-MAD", "program": "The DFT code, with UPET 0.3.1 and ASE 3.30 for the paths", "known_error": ""}, "notes": ["The barrier is the least energy, above the lowest form of one isolated interstitial, at which the hops that were found join into one network in three directions. The energy to make the interstitial, its binding to other defects, and zero-point motion are left out.", "The supercell has 56 atoms and repeats every 10.6 Å, with the crystal's lattice held. The interstitial is neutral, since the crystal is a metal.", "The potential's own figures and the hops' lengths come from structures that the learned potential PET-MAD relaxed and DFT didn't. The potential was trained on r²SCAN.", "An element's sites are numbered in the order in which the structure lists them.", "The search follows a limited number of forms and hops, and can miss a lower path.", "Fixed settings of the search for hops, unless a run says otherwise: BFGS relaxes the defect's forms to 0.015 eV/Å or for 150 steps, whichever comes first. Each hop is first relaxed halfway along, in up to 5 of the roomiest ways past the atoms in between. Only hops that may bear on a barrier, and a few more, get a band, by one of those ways. Another way gets one only if its middle lies below that band's top, so a lower way can be missed. A band starts with 5 to 9 images between its ends, and has springs of 1 eV/Å² and the improved tangent. FIRE moves it to 0.3 eV/Å or for 25 steps, and then, with its top image climbing and looser limits for the others, to 0.04 eV/Å or for 80 steps. A band that passes a resting place is split there. A top image that hasn't settled is then moved on its own, by BFGS. A hop is given up if its ends relax to other places, if over 0.12 eV/Å is left on its top image, or if an atom jumps over 2.2 Å between images. In a larger cell BFGS relaxes each form and saddle to 0.01 eV/Å or for 110 steps, with a saddle kept from moving along its unstable mode, or along its band if none is found. It counts as lost there if its fastest atom's distance to one of its 4 nearest neighbours changes by over 0.3 Å. Any band still running 120 minutes into the search is stopped, and so is any relaxation at 180 minutes.", "Fixed settings of the denser bands in PET-MAD: up to 12 hops that still have no saddle, and may decide the easiest path or the barrier that was asked for, get such bands from two starts, and keep the lower. Those have 7 to 35 images between their ends, whatever number the run has set, and springs of 5 eV/Å². FIRE moves them whole for up to 250 steps, and only then do their top images climb, by BFGS. They are given up 220 minutes into the search, and in this potential the search's other two limits on time are 180 minutes longer than usual.", "Fixed settings of DFT's correction of a hop: it takes up to 10 quasi-Newton steps, which start from the potential's force constants and move no atom over 0.2 Å. They end once the next is predicted to change the energy by under 0.02 eV, or 0.06 after the last that is allowed, and that change is added. A saddle whose first forces reach 0.15 eV/Å (rms) is also tested by a step off it, if any step is left.", "The values leave out spin–orbit coupling."], "caution": "Some of these results are doubtful; see the notes after them.", "values": {"barrier_in_all_three_directions_eV": 4.31, "hops_calculated_in_DFT": [{"between": "form A and form B", "atoms_move_by_Å": [2.35, 2.17, 1.15], "saddle_above_the_lowest_form_eV": 4.31}, {"between": "form A and form B", "atoms_move_in_step": false, "atoms_move_by_Å": [3.08, 2.35, 1.15], "saddle_above_the_lowest_form_eV": 5.7}], "energy_above_the_lowest_form_eV": {"form A": 0.0, "form B": 4.23}, "neighbours_of_the_atom_that_moves_farthest": {"at_the_limiting_saddle": "2 Si at 2.25 to 2.31 Å and 2 Pt at 2.37 to 2.57 Å", "nearest_other_atom_there": "Pt at 2.79 Å", "nearest_Si_there_had_they_not_moved": "2.18 Å"}, "by_the_learned_potential_alone": {"barrier_in_all_three_directions_without_size_correction_eV": 4.0, "energies_along_the_limiting_hop_without_size_correction_eV": [0.0, 0.37, 1.26, 2.36, 3.49, 4.0, 3.85], "limiting_hop_bows_by_Å": 0.2}}, "structure": {"cell": {"a": 4.004, "c": 6.945}, "sites": [["Zr", "1a", 0, 0, 0], ["Pt", "1c", 0.5, 0.5, 0], ["Pt", "4i", 0, 0.5, 0.2909], ["Si", "1d", 0.5, 0.5, 0.5]], "relaxed_in": "r²SCAN", "starting_structure": "a guess, made by putting other elements into another crystal's structure, and relaxing or resizing it with learned potentials"}, "ground_state": {"method": "r²SCAN", "program": "dft", "energy_above_hull_meV_per_atom": 0, "magnetic_order": "none"}, "notes_on_the_results": {"notes": ["As the potential relaxes it in this supercell, without DFT, the interstitial can rest in several forms. Form A is at (0.00, 0.00, 0.47), with 8 Pt at 2.59 to 2.68 Å, 4 Si at 2.88 Å and 1 Zr at 3.10 Å. Form B, which is 3.82 eV higher, is a pair of Pt atoms 2.35 Å apart, in place of one on a site of Pt1.", "As the potential relaxes it, form A has equivalent places 0.4 Å apart, which the search counts as one. No saddle was sought for the step between them, so if the path needs that step, the barrier may be higher.", "The barrier isn't corrected for the strain between the defect and its periodic copies, which is often worth 0.1 eV. The potential's correction, from a cell of 224 atoms (16.0 Å), wasn't applied, since its energies shift there against each other by up to 1.46 eV, which is more than strain would explain, so the cell's size may matter more than usual. With the larger cell's energies, the potential's own barrier would go from 4.00 to 3.60 eV. No elastic band was run there, and its forms and saddles were only relaxed again, so one of them may have turned into another.", "On the potential's interstitial and saddle, r²SCAN found forces of 0.16 eV/Å (rms). Relaxing them in r²SCAN moved atoms by up to 0.14 Å. That took 1 step for the interstitial and 1 step for the saddle.", "Of 15 candidate hops, the potential has a finished band for 9. The search dropped 4 of the 15 beforehand, for lying over about 5 eV halfway or for sliding to another resting place. With no correction for the cell's size, it has the limiting hop's top at 4.00 eV. The lowest hops that this calculation left to the potential are one from form A to form A, in which 2 atoms move together, by 2.36 and 2.35 Å, with its top at 1.07 eV; one from form A to form A, of 4.00 Å along a, at 3.90 eV; one from form B to form B, in which 4 atoms move, but not in step, by 3.09, 3.08, 1.15 and 1.15 Å, at 4.95 eV by a path that bows 2.3 Å. Those with no finished band include one from form B to form B, in which 3 atoms move, by 1.66, 1.20 and 1.15 Å, whose roughly relaxed middle lies at 4.10 eV.", "The easiest path, which crosses the crystal in the ab plane, takes 1.31 eV with a size correction, by a calculation that rests partly on structures which only the potential relaxed.", "The potential's own barrier is rough, as any over 3 eV is, since a potential learns few cells that are so squeezed.", "In the supercell the potential has 1.08 eV for the saddle that limits its own easiest path, and on the same structures, with no atom moved, a second potential, PET-OMat, has 1.41 eV."]}, "run_times": {"this_property": ["The learned potential PET-MAD, relaxations and nudged elastic bands for an interstitial's hops, then single points of the smaller cell in PET-OMat (57 atoms, at least 9 paths, minima and saddles relaxed again with 225 atoms): 4.0 h on 16 vCPUs (AMD EPYC).", "The learned potential PET-MAD, finite-difference Hessian to precondition DFT's steps, 4 runs (57 atoms): 34 to 81 s each on 4 vCPUs, summing to 3.8 min.", "r²SCAN single point, 10 runs (57 atoms, 75 k-points): 33 s to 3.2 min each on 16 vCPUs, summing to 13 min.", "Together these used 68 vCPU-hours."]}}